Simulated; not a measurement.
{"formula": "SrCaMgSbAs", "space_group": "Cmc2_1", "property": "piezoelectric response", "method": {"name": "r²SCAN+rVV10, from the Berry phases and stresses of strained cells, the Born charges and the vibrations at Γ, at 0 K, with the response to a field in r²SCAN", "program": "dft", "known_error": "In our tests of r²SCAN on three crystals like wurtzite, d₃₃ was 2 to 20% from the measured one, and a soft crystal's coefficients, or those whose electrons' and atoms' parts largely cancel, can be much further off."}, "notes": ["The coefficients are the independent ones of one domain, in Voigt's notation, with x along a and y in the plane of a and b. e is for a held strain, and d for a free crystal. Both change sign in the inverted crystal.", "The values leave out spin–orbit coupling.", "The remaining notes are on the crystal's structure and ground state.", "Without spin–orbit coupling, a narrow gap in r²SCAN+rVV10 of a compound of Sb, Te, Hg or Tl can be too wide as well as too narrow."], "values": {"largest_longitudinal_e_C_per_m2": 0.25, "largest_longitudinal_d_pC_per_N": 4.6, "largest_shear_d_pC_per_N": 8.1, "size_of_hydrostatic_d_pC_per_N": 0.8, "largest_longitudinal_g_mV_m_per_N": 32.8, "largest_thickness_coupling_k2_percent": 0.6, "largest_shear_thickness_coupling_k2_percent": 1.3, "largest_clamped_film_e31f_C_per_m2": 0.27, "largest_harvesting_figure_GPa": 0.5, "e_C_per_m2": {"e15": 0.13, "e24": 0.22, "e31": -0.11, "e32": 0.25, "e33": -0.06}, "d_pC_per_N": {"d15": 4.0, "d24": 8.1, "d31": -2.5, "d32": 4.4, "d33": -1.1}, "elastic_constants_GPa": {"C11": 97.2, "C12": 34.4, "C13": 20.5, "C22": 81.2, "C23": 17.6, "C33": 74.9, "C44": 26.9, "C55": 31.0, "C66": 37.2}}, "structure": {"cell": {"a": 4.539, "b": 17.746, "c": 7.073}, "sites": [["Sr", "4a", 0, 0.1913, 0], ["Ca", "4a", 0, 0.0207, 0.2808], ["Mg", "4a", 0, 0.4074, 0.1216], ["Sb", "4a", 0, 0.1713, 0.5107], ["As", "4a", 0, 0.4444, 0.4954]], "relaxed_in": "r²SCAN+rVV10", "starting_structure": "a calculated one from the Open Quantum Materials Database"}, "ground_state": {"method": "r²SCAN+rVV10", "program": "dft", "energy_above_hull_meV_per_atom": 0, "magnetic_order": "none"}, "notes_on_the_results": {"notes": ["The longitudinal e is largest in size along (x, y, z) = (0.00, 0.83, 0.56), at +0.25 C/m². Of that, +0.03 comes from the electrons with the atoms held, and +0.22 from the atoms' shifts, to which the vibration at 125 cm⁻¹ (54% Sr and 42% As, by kinetic energy) gives +0.15.", "A plate's most nearly longitudinal thickness vibration has a coupling k² of up to 0.6%, with the plate's normal along (x, y, z) = (0.00, 0.82, 0.57). Along it, the static permittivity with the cell held is 15.7, and the stiffness against stretching is 76 GPa. A shear thickness vibration's k² is up to 1.3%, with the normal along b. Its motion is along (x, y, z) = (0.00, 0.00, 1.00), with an e of 0.22 C/m² in size and a stiffness at zero field of 26.9 GPa. The static permittivity along that normal is 15.5.", "In a film that its substrate holds in the plane, the transverse coefficient e₃₁,f, which is the charge on its faces for a stretch in the plane, is up to 0.27 C/m² in size, with the film's normal along c. With that normal, e₃₁,f is +0.27 C/m² for a stretch along (x, y, z) = (0.00, 1.00, 0.00), against −0.10 for one across that. Of the +0.27, +0.03 comes from the electrons with the atoms held, and +0.24 from the atoms' shifts, to which the vibration at 85 cm⁻¹ (68% Sr and 17% Sb, by kinetic energy) gives +0.17. The harvesting figure e₃₁,f²/ε is up to 0.50 GPa, with the normal along c, where the film's relative permittivity is 16.2.", "In size, the largest longitudinal d is 4.6 pC/N, along (x, y, z) = (0.00, 0.83, 0.55). The largest voltage coefficient g of a plate with electrodes on its faces, which is d over the free crystal's permittivity, both along its normal, is 32.8 mV m/N, along (x, y, z) = (0.00, 0.84, 0.55). The largest shear coefficient of any cut is 8.1 pC/N in size, with the field along b, and the shear in a plane that contains the field. The hydrostatic coefficient, which is the polarisation that an equal pressure on all sides gives, is 0.8 pC/N in size. For a field along the polar axis, in whichever sense gives the larger result, the least of the three principal strain coefficients is −2.5 pC/N."]}, "run_times": {"this_property": ["r²SCAN+rVV10 finite-difference Γ-point phonons with their ground state (10 atoms, 120 k-points): 89 s on 16 vCPUs (AMD EPYC).", "r²SCAN DFPT permittivity and Born charges with their ground state (10 atoms, 120 k-points, 360-point k-mesh for the density and further k-points of its own for the field's response): 71 s on 16 vCPUs (AMD EPYC).", "r²SCAN+rVV10 single point with Berry-phase polarisation, 7 runs (10 atoms, 320 k-points): 9 to 43 s each on 16 vCPUs, summing to 2.4 min.", "Together these used 82 vCPU-minutes."]}}